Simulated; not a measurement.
{"formula": "K2MgWO2(PO4)2", "space_group": "P4_12_12", "property": "refractive index and optical absorption", "method": {"name": "r²SCAN by independent particles, moved to HSE06's gap, without excitons, local fields, phonons or spin–orbit coupling", "program": "dft", "known_error": "In our tests on 54 crystals with direct gaps over 1.2 eV, it missed the refractive index measured below the gap by 3% on average, while Abbe numbers were about a quarter too high, and absorption near the edge was often only half the measured."}, "notes": ["If p, d or f levels of W form a band edge, spin–orbit coupling mixes them, which can brighten a weak or forbidden transition, though not one that parity forbids.", "The onsets share the error of HSE06's gap. In our tests on 35 oxides of early transition metals to which it gave over 4 eV, HSE06's gap was always wider than the measured one, mostly an edge of absorption, by 1.0 eV on average.", "The remaining notes are on the crystal's structure and ground state.", "In a wide-gap oxide of Ti, V, Nb, Ta, Mo or W, the gap in r²SCAN is typically 0 to 15% below the measured edge of absorption, by our tests."], "caution": "Some of these results are doubtful; see the notes after them.", "structure": {"cell": {"a": 9.192, "c": 10.761}, "sites": [["K", "8b", 0.0009, 0.2869, 0.0427], ["Mg", "4a", 0.3632, 0.3632, 0], ["W", "4a", 0.8879, 0.8879, 0], ["P", "8b", 0.1708, 0.3235, 0.747], ["O", "8b", 0.0023, 0.9549, 0.1183], ["O", "8b", 0.0085, 0.3142, 0.7674], ["O", "8b", 0.0132, 0.7166, 0.9728], ["O", "8b", 0.2206, 0.2421, 0.6281], ["O", "8b", 0.2356, 0.7565, 0.1071]], "relaxed_in": "r²SCAN", "starting_structure": "a calculated one from the Materials Cloud three-dimensional crystals database, as copied in the data set Massive Atomic Diversity"}, "values": {"refractive_index_at_long_wavelengths": 1.69, "electronic_permittivity": 2.87, "refractive_index_at_589_nm": 1.72, "refractive_index_at_589_nm_by_polarisation": {"across c": 1.71, "along c": 1.74}, "birefringence_at_long_wavelengths": 0.026, "birefringence_at_589_nm": 0.028, "abbe_number": 36, "onset_of_direct_absorption_at_1_per_μm_eV": 4.95, "onset_above_band_gap_eV": 0.0, "onset_of_direct_absorption_at_10_per_μm_eV": 5.32, "direct_absorption_at_589_nm_per_μm": 0, "efficiency_of_an_ideal_solar_cell_0.5_μm_thick_by_direct_absorption_percent": 0.0}, "ground_state": {"method": "r²SCAN", "program": "dft", "energy_above_hull_meV_per_atom": 0, "magnetic_order": "none"}, "notes_on_the_results": {"notes": ["Every transition is moved up by 1.20 eV, which makes the least direct gap 4.95 eV, as in HSE06. That is also its band gap.", "The transition across r²SCAN's least direct gap, at Γ, is weak: its Kane energy 2|p|²/m is 0.10 eV, as a mean over polarisations (0.00 across c and 0.31 along c). The first transition at that point whose mean Kane energy is 1 eV or more lies 0.90 eV higher.", "The polarisations' onsets lie close together: their spread, from where one reaches 1 per μm to where all do, is 0.03 eV.", "Up to 12 eV, the mean ε₂, smoothed by 0.1 eV, has peaks of 2.4 at 5.7 eV and 2.9 at 6.6 eV.", "Spin–orbit coupling, which is left out, narrows the least direct gap by 0.06 eV, and may move the onsets by as much."]}, "run_times": {"this_property": ["HSE06 single point with band energies (64 atoms, 8 k-points, bands at 3 k-points): 61 s on 32 vCPUs (Intel Xeon).", "r²SCAN single point with independent-particle optics (64 atoms, 3×3×3 k-mesh, 436 bands, k·p interpolation between the k-points): 2.0 min on 16 vCPUs (Intel Xeon).", "r²SCAN single point with independent-particle optics (64 atoms, 3×3×3 k-mesh, 1 k-point for the optics, 130 empty bands): 70 s on 16 vCPUs (Intel Xeon).", "Together these used 83 vCPU-minutes."]}}